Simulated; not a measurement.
{"formula": "Zr6Pb2O", "space_group": "P4/mnc", "property": "orbital make-up of the electronic states", "method": {"name": "r²SCAN, with Löwdin's projections of the states", "program": "our DFT code", "known_error": "In our tests on 61 crystals, our DFT code and VASP agreed within 0.05 eV on a centre and 1 point on a share nine times in ten, but another choice of orbitals often changes a share by 10 to 60% of itself, and typically moves a centre by 0.1 eV, or by 0.3 for an early metal's d and 0.7 for a metal's p."}, "notes": ["Our DFT code projects the states on free atoms' orbitals, made orthogonal by Löwdin's method, and our own script averages over energy, so counts and shares are approximate.", "A shell's centre is the mean energy of the middle 80% of its filled states, over all its element's atoms, and its marks are the means around their 10% and 90% points. Its count includes its share of the bonds, so a formally empty shell has one too.", "What a shell has below the lowest energy that is counted, as in the 2s bands of N, O and F, is left out, so its count can be short.", "Energies are from the Fermi level, and states are counted down to −12 eV, or −17 for Pb 6s. A shell may have gaps between its marks, so its centre is a mean and needn't be a level. Weight in a distant band can pull a mark far out, and the centre too.", "Densities of states are of both spins, and are converged to about 5%, except beside narrow peaks and in dips. Those at the Fermi level are averaged over about 0.1 eV, so beside a steep edge they take in its tail.", "The rest of the states lies in shells that aren't named, such as most elements' outer s, or in no orbital, as between the atoms. Most metals' empty p shells aren't projected on, so their neighbours' counts and shares take in part of that weight.", "These states are calculated without spin–orbit coupling, which would split Pb 6p."], "structure": {"cell": {"a": 6.163, "c": 9.726}, "sites": [["Zr", "4e", 0, 0, 0.2497], ["Zr", "8h", 0.2261, 0.2869, 0], ["Pb", "4d", 0, 0.5, 0.25], ["O", "2a", 0, 0, 0]], "relaxed_in": "r²SCAN", "starting_structure": "a calculated one from the Alexandria database"}, "values": {"filled_shells": {"Zr 4d": {"electrons_per_atom": 3.1, "centre_eV": -1.57, "lower_mark_eV": -5.2, "upper_mark_eV": -0.4}, "Pb 6s": {"electrons_per_atom": 1.4, "centre_eV": -9.56, "lower_mark_eV": -10.0, "upper_mark_eV": -8.2}, "Pb 6p": {"electrons_per_atom": 3.0, "centre_eV": -3.03, "lower_mark_eV": -4.2, "upper_mark_eV": -1.6}, "O 2p": {"electrons_per_atom": 4.8, "centre_eV": -6.95, "lower_mark_eV": -7.1, "upper_mark_eV": -5.5}}, "states_at_the_fermi_level_per_eV_per_atom": 0.56, "mean_states_per_eV_per_atom_in_ranges_from_the_fermi_level": {"−1.5 to 0 eV": 0.88, "−0.3 to 0 eV": 0.53, "0 to 0.3 eV": 0.51, "0 to 1.5 eV": 0.7}, "shares_at_the_fermi_level_percent": {"Zr 4d": 86, "Pb 6p": 5, "O 2p": 1, "the rest": 7}, "states_at_the_fermi_level_per_eV_per_atom_of_its_element": {"Zr 4d": 0.72, "Pb 6s": 0.012, "Pb 6p": 0.13, "O 2p": 0.073}}, "ground_state": {"method": "r²SCAN", "program": "our DFT code", "energy_above_hull_meV_per_atom": 124, "magnetic_order": "none"}, "notes_on_the_results": {"notes": ["Within 1.5 eV of the Fermi level the density of states, per eV and atom and averaged over about 0.1 eV, is highest (1.38) at −0.70 eV. It stays above half of that from −1.23 to −0.28 eV. Within 1.5 eV of the Fermi level it is lowest (0.35) at +1.30 eV."]}, "run_times": {"this_property": ["Our DFT code, r²SCAN single point with density of states (18 atoms, 144 k-points, 847-point k-mesh for the density of states): 34 s on 16 vCPUs (AMD EPYC)."]}}